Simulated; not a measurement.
{"formula": "CaPt7Bi2P2", "space_group": "I4/mmm", "property": "plasma frequency and Fermi velocity", "method": {"name": "r²SCAN", "program": "The DFT code and BoltzTraP2 26.3.1", "known_error": "In our tests on 28 metals, its plasma frequencies missed the measured ones by 13% in the median and were mostly too high, most of all in the magnets Fe and FeSn, at 1.7 and 2.6 times the measured."}, "notes": ["BoltzTraP2 interpolated the bands from 572 irreducible k-points. The sums over the Fermi surface are at 300 K, without spin–orbit coupling. The plasma frequency is Drude's, unscreened. All electrons are taken to have one mean free path λ, which isn't calculated. Correlations that make electrons heavier are left out."], "structure": {"cell": {"a": 3.987, "c": 29.361}, "sites": [["Ca", "2a", 0, 0, 0], ["Pt", "2b", 0, 0, 0.5], ["Pt", "4e", 0, 0, 0.3062], ["Pt", "8g", 0, 0.5, 0.0745], ["Bi", "4e", 0, 0, 0.2099], ["P", "4e", 0, 0, 0.3838]], "relaxed_in": "r²SCAN", "starting_structure": "a calculated one from the Alexandria database"}, "values": {"plasma_frequency_eV": 4.08, "rms_fermi_velocity_1e5_m_per_s": 5.29, "resistivity_times_mean_free_path_1e-16_ohm_m2": 18.3, "lowest_plasma_frequency_eV": 3.4, "highest_plasma_frequency_eV": 4.38, "resistivity_times_mean_free_path_along_best_axis_1e-16_ohm_m2": 16.3, "resistivity_times_mean_free_path_along_worst_axis_1e-16_ohm_m2": 24.3}, "ground_state": {"method": "r²SCAN", "program": "dft", "energy_above_hull_meV_per_atom": 43, "magnetic_order": "none"}, "notes_on_the_results": {"notes": ["The plasma frequency is 4.38 eV in the ab plane and 3.40 along c, with a root mean square of 4.08. On their own k-mesh, these sums have 0.44 states per eV and atom at the Fermi level.", "The resistivity times λ is 16.3 × 10⁻¹⁶ Ω m² in the ab plane and 24.3 along c, with a harmonic mean of 18.3."]}, "run_times": {"this_property": ["r²SCAN single point with band energies (12 atoms, 200 k-points, bands at 45 k-points): 40 s on 4 vCPUs (Intel Xeon).", "r²SCAN single point with band energies, 6 runs (12 atoms, 200 k-points): from 12 s (bands at 119 k-points) to 47 s (bands at 320 k-points) on 16 vCPUs, summing to 2.6 min.", "BoltzTraP2, band interpolation and Boltzmann transport, 4 runs (12 atoms, 10 bands): from 4 s (45 irreducible k-points) to 9 s (572 irreducible k-points) on 4 vCPUs (AMD EPYC), summing to 27 s.", "Together these used 47 vCPU-minutes."]}}